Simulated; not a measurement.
{"formula": "YOF", "space_group": "P4/nmm", "property": "point defect", "of": {"defect": "interstitial H"}, "method": {"name": "DD-RSH-CAM supercell at one k-point, with the atoms held where r²SCAN left them after a search in PBEsol, and corrected for its size", "program": "VASP 6.6.1, with our DFT code for the band gap and the permittivities, and pydefect 0.10.1 for the correction", "known_error": "Hydrogen's levels were 0.13 eV from measured ones on average in eight semiconductors, though in wide gaps it came out deep where a shallow state is also seen."}, "notes": ["Charges from +1 to −1 were calculated, in a supercell of 60 atoms whose images lie 10.2 Å apart. There, at one mean-value k-point, away from Γ, VASP relaxed ten defect structures with PBEsol, and then, with r²SCAN, the best at each charge that the defect held. A relaxation stops, often at its first step in the second functional, once it is predicted to gain under 4 meV more in the first or 8 meV in the second, and that gain is counted. One that runs out of steps may have up to 50 meV left. The size correction (after Kumagai and Oba) uses a static permittivity of 9.2 to 15.8 by axis.", "Only its likeliest places were calculated, so a lower one may have been missed. Only the nearest neighbours are listed, so longer bonds may be left out.", "In our tests on nine oxides of Zn, Cd or main-group metals, DD-RSH-CAM's gap was always wider than the measured one, by 0.7 eV on average. So this gap may be too wide, and levels may lie nearer one edge or both than is given.", "The remaining notes are on the crystal's structure and ground state.", "A real form can lie above another if it is made at high pressure or temperature. DFT can also misrank two forms, as r²SCAN puts rutile above anatase, and hcp Co above bcc.", "The gap in r²SCAN is typically 20 to 30% too narrow, by our tests."], "structure": {"origin_choice": 2, "cell": {"a": 3.833, "c": 5.45}, "sites": [["Y", "2c", 0.25, 0.25, 0.2113], ["O", "2a", 0.75, 0.25, 0], ["F", "2b", 0.75, 0.25, 0.5]], "relaxed_in": "r²SCAN", "starting_structure": "a calculated one from the Materials Project"}, "values": {"host_band_gap_eV": 8.41, "stable_charges": [1, -1], "transition_levels": [{"charges": "+1/-1", "above_valence_band_eV": 4.88, "below_conduction_band_eV": 3.52}]}, "ground_state": {"method": "r²SCAN", "program": "our DFT code", "energy_above_hull_meV_per_atom": 17, "magnetic_order": "none"}, "notes_on_the_results": {"notes": ["VASP then ran DD-RSH-CAM on three of the defect's structures and on the perfect cell, with the atoms held. Those are the states that were stable in r²SCAN or might become so, and the hybrid hasn't tested any other charge. The valence-band top is the perfect cell's highest level, moved by r²SCAN's step from its k-point to the true top, and the gap of 8.4 eV is DD-RSH-CAM's by our DFT code. DD-RSH-CAM's share of exact exchange falls from 100% at short range to 31% at long range, which is the inverse of the crystal's electronic permittivity, and is half way between at 0.3 Å.", "As the Fermi level rises through the gap, the defect's charge goes from +1 to −1. (+1/−1) lies 4.88 eV above the valence-band top and 3.52 eV below the conduction-band bottom. It takes more than one electron at once (negative U), and there the charge 0 lies 1.16 eV higher.", "Counting from the valence-band top, the study from r²SCAN's energies, in HSE06's gap of 6.6 eV, has (+1/−1) at 3.53 eV. That puts (+1/−1) 3.10 eV below HSE06's conduction-band bottom.", "At a charge of +1, it has 1 O at 0.98 Å. At a charge of −1, it has 4 F at 2.38 Å, 5 Y at 2.40 to 2.68 Å and 4 O at 2.69 Å.", "The remaining notes are on the crystal's structure and ground state.", "The crystal lies 17 meV per atom above another structure of this formula, a measured one (COD 2106385) in space group R-3m."]}, "run_times": {"this_property": ["Our DFT code, r²SCAN DFPT permittivity and Born charges with their ground state (6 atoms, 108 k-points, 108-point k-mesh for the density and further k-points of its own for the field's response): 9 s on 4 vCPUs (AMD EPYC).", "Our DFT code, RPA@r²SCAN dielectric matrix at one q-point with its ground state (6 atoms, 4 k-points, 719 empty bands, 150 eV screening cutoff): 6 s on 4 vCPUs (AMD EPYC).", "Our DFT code, DD-RSH-CAM single point (6 atoms, 64 k-points): 9 s on 16 vCPUs (AMD EPYC).", "Our DFT code, DD-RSH-CAM's screened stand-in single point with band energies (6 atoms, 64 k-points, bands at 4 k-points): 18 s on 16 vCPUs (AMD EPYC).", "Our DFT code, r²SCAN single point (6 atoms, 108 k-points): 4 s on 4 vCPUs (AMD EPYC).", "Our DFT code, HSE06 single point with band energies (6 atoms, 64 k-points, bands at 4 k-points): 15 s on 16 vCPUs (AMD EPYC).", "Our DFT code, r²SCAN single point with band energies (6 atoms, 216 k-points, bands at 4 k-points): 5 s on 4 vCPUs (AMD EPYC).", "Our DFT code, r²SCAN DFPT Γ-point phonons, permittivity and Born charges with their ground state (6 atoms, 108 k-points, 108-point k-mesh for the density and further k-points of its own for the field's response): 17 s on 4 vCPUs (AMD EPYC).", "pydefect, finite-size charge corrections, 12 runs: 2 s each on 4 vCPUs, summing to 24 s.", "Its runs, timed or not, include those on the perfect crystal, and the semilocal search for the defect's structures."]}}